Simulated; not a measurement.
{"formula": "CaMgNi", "space_group": "Pnma", "property": "Bader charges", "method": {"name": "r²SCAN, with Bader's analysis of the density", "program": "our DFT code", "known_error": "In our tests on over 100 crystals, our DFT code's and VASP's mean charges of an element differed by 0.01 e in the median, and by about 0.3 e at most, in perchlorates, where our DFT code's match a calculation with all the electrons."}, "notes": ["A Bader charge is not an oxidation state: in a salt it's usually smaller, and in an alloy it also counts how the atoms share the space.", "Our own script averages the atoms' charges, and gives any maximum of the density on a bond between two like atoms of a non-metal or metalloid to those atoms.", "Electrons between the atoms, as in an electride, count as an atom's unless the density has a maximum there."], "structure": {"cell": {"a": 7.229, "b": 4.151, "c": 8.38}, "sites": [["Ca", "4c", 0.0289, 0.25, 0.1749], ["Mg", "4c", 0.1394, 0.25, 0.5594], ["Ni", "4c", 0.2741, 0.25, 0.8711]], "relaxed_in": "r²SCAN", "starting_structure": "a calculated one from the Open Quantum Materials Database"}, "values": {"mean_charges_e": {"Ca": 1.26, "Mg": 1.22, "Ni": -2.48}, "mean_basin_volumes_Å3": {"Ca": 15.2, "Mg": 9.8, "Ni": 38.0}}, "ground_state": {"method": "r²SCAN", "program": "our DFT code", "energy_above_hull_meV_per_atom": 67, "magnetic_order": "none"}, "run_times": {"this_property": ["Our DFT code, r²SCAN single point with Bader charges (12 atoms, 360 k-points): 13 s on 16 vCPUs (Intel Xeon)."]}}